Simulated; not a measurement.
{"formula": "P4O9", "space_group": "R-3c", "property": "Bader charges", "method": {"name": "r²SCAN+rVV10, with Bader's analysis of the density", "program": "our DFT code", "known_error": "In our tests on over 100 crystals, our DFT code's and VASP's mean charges of an element differed by 0.01 e in the median, and by about 0.3 e at most, in perchlorates, where our DFT code's match a calculation with all the electrons."}, "notes": ["Sites are numbered by element in the order of the structure's list, and are given only where an element's atoms differ by 0.05 e or more.", "A Bader charge is not an oxidation state: in a salt it's usually smaller, and in an alloy it also counts how the atoms share the space.", "Our own script averages the atoms' charges, and gives any maximum of the density on a bond between two like atoms of a non-metal or metalloid to those atoms.", "The remaining notes are on the crystal's structure and ground state.", "In a crystal of molecules, the gap in r²SCAN+rVV10 was typically 35 to 45% narrower than by G₀W₀ in our tests."], "structure": {"cell": {"a": 9.487, "c": 24.557}, "sites": [["P", "12c", 0, 0, 0.0738], ["P", "36f", 0.059, 0.1934, 0.1718], ["O", "36f", 0.017, 0.4357, 0.6387], ["O", "36f", 0.0513, 0.1703, 0.8088], ["O", "36f", 0.0507, 0.1725, 0.1083]], "relaxed_in": "r²SCAN+rVV10", "starting_structure": "a calculated one from the Materials Project"}, "values": {"mean_charges_e": {"P": 3.47, "O": -1.54}, "charges_of_unlike_sites_e": {"P1": 2.38, "P2": 3.83, "O1": -1.48, "O2": -1.59, "O3": -1.56}, "mean_basin_volumes_Å3": {"P": 5.3, "O": 15.4}}, "ground_state": {"method": "r²SCAN+rVV10", "program": "our DFT code", "energy_above_hull_meV_per_atom": 48, "magnetic_order": "none"}, "run_times": {"this_property": ["Our DFT code, r²SCAN+rVV10 single point with Bader charges (52 atoms, 4×4×4 k-mesh): 31 s on 16 vCPUs (Intel Xeon)."]}}